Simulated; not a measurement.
{"formula": "Mg6NiCu5", "space_group": "Immm", "property": "Bader charges", "method": {"name": "r²SCAN, with Bader's analysis of the density", "program": "our DFT code", "known_error": "In our tests on over 100 crystals, our DFT code's and VASP's mean charges of an element differed by 0.01 e in the median, and by about 0.3 e at most, in perchlorates, where our DFT code's match a calculation with all the electrons."}, "notes": ["A Bader charge is not an oxidation state: in a salt it's usually smaller, and in an alloy it also counts how the atoms share the space.", "Our own script averages the atoms' charges, and gives any maximum of the density on a bond between two like atoms of a non-metal or metalloid to those atoms.", "Electrons between the atoms, as in an electride, count as an atom's unless the density has a maximum there."], "values": {"mean_charges_e": {"Mg": 1.55, "Ni": -1.79, "Cu": -1.51}, "mean_basin_volumes_Å3": {"Mg": 5.7, "Ni": 24.8, "Cu": 24.0}}, "structure": {"cell": {"a": 4.38, "b": 6.219, "c": 13.153}, "sites": [["Mg", "4g", 0, 0.2447, 0], ["Mg", "8l", 0, 0.2526, 0.3357], ["Ni", "2b", 0, 0.5, 0.5], ["Cu", "2c", 0.5, 0.5, 0], ["Cu", "4i", 0, 0, 0.1674], ["Cu", "4j", 0.5, 0, 0.3324]], "relaxed_in": "r²SCAN", "starting_structure": "a calculated one from the Alexandria database"}, "ground_state": {"method": "r²SCAN", "program": "our DFT code", "energy_above_hull_meV_per_atom": 58, "magnetic_order": "none"}, "notes_on_the_results": {"notes": ["The remaining notes are on the crystal's structure and ground state.", "The crystal's relaxation began in space group C2/m with 12 atoms in the primitive cell, and ended within 0.03 Å of the higher symmetry of space group Immm."]}, "run_times": {"this_property": ["Our DFT code, r²SCAN single point with Bader charges (12 atoms, 480 k-points): 35 s on 16 vCPUs (Intel Xeon)."]}}